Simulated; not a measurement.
{"formula": "K3Ca(CO3)(PO4)", "space_group": "P2_1/m", "property": "lattice thermal conductivity", "of": {"temperature_K": 300}, "method": {"name": "harmonic phonons by finite displacements in r²SCAN", "program": "Our DFT code for the forces and phonopy 4.13 for the interpolation, with our own scripts for the force constants and sums", "known_error": "In our tests of r²SCAN, 11 of 136 crystals with a measured structure had an imaginary mode, and in 7 crystals whose lowest mode was at 20i to 73i cm⁻¹, VASP's lay within 9 cm⁻¹ of it."}, "notes": ["The remaining notes are on the crystal's structure and ground state.", "The gap in r²SCAN is typically 20 to 30% too narrow, by our tests."], "caution": "Some of these results are doubtful; see the notes after them.", "values": {"conductivity_W_per_m_K": null}, "structure": {"cell": {"a": 5.671, "b": 7.186, "c": 9.796, "beta": 90.84}, "sites": [["K", "2e", 0.2426, 0.25, 0.4232], ["K", "4f", 0.2568, 0.5074, 0.7645], ["Ca", "2e", 0.775, 0.25, 0.864], ["C", "2e", 0.7469, 0.25, 0.5759], ["P", "2e", 0.2884, 0.25, 0.0866], ["O", "2e", 0.1465, 0.25, 0.9511], ["O", "2e", 0.5553, 0.25, 0.6466], ["O", "2e", 0.5551, 0.25, 0.0543], ["O", "2e", 0.7373, 0.25, 0.4449], ["O", "2e", 0.9485, 0.25, 0.6398], ["O", "4f", 0.2312, 0.075, 0.1721]], "relaxed_in": "r²SCAN", "starting_structure": "a calculated one from the Materials Project"}, "ground_state": {"method": "r²SCAN", "program": "our DFT code", "energy_above_hull_meV_per_atom": 0, "magnetic_order": "none"}, "notes_on_the_results": {"notes": ["No conductivity was calculated, since the Boltzmann equation needs every phonon to be real.", "There are imaginary modes at 2 of the 8 wavevectors that were calculated. The lowest calculated mode is 32i cm⁻¹ at Γ. It has 75% of its kinetic energy on K and 21% on O, and moves the atoms mostly along b. K moves furthest. So the crystal would distort at 0 K, unless zero-point motion prevents it. Heat can make such a structure stable, which harmonic phonons can't show."]}, "run_times": {"this_property": ["Our DFT code, r²SCAN single point (26 atoms, 32 k-points): 11 s on 4 vCPUs (AMD EPYC).", "Our DFT code, r²SCAN single point, 200 runs: from 5 s (26 atoms, 32 k-points) to 74 s (52 atoms, 16 k-points) on 16 vCPUs, summing to 44 min.", "Our DFT code, r²SCAN DFPT permittivity and Born charges with their ground state (26 atoms, 24 k-points, further k-points of its own for the field's response): 10 s on 16 vCPUs (AMD EPYC).", "phonopy, phonon spectrum and thermal properties from given force constants (26 atoms): 8 s on 4 vCPUs (AMD EPYC).", "phonopy, phonon density of states from given force constants (26 atoms): 3 s on 4 vCPUs (AMD EPYC).", "Together these used 12 vCPU-hours."]}}